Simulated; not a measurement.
{"formula": "SrAlH4I", "space_group": "C2/m", "property": "effective masses", "method": {"name": "r²SCAN without spin–orbit coupling or phonons, as the bare bands' conductivity masses, averaged over each edge's carriers at 300 K", "program": "The DFT code and BoltzTraP2 26.3.1", "known_error": "In our tests against HSE06 with spin–orbit coupling, r²SCAN's mean masses were 8% off for the electrons of 12 semiconductors and 13% off for the holes of nine, which were mostly too light."}, "notes": ["A carrier's mass is the harmonic mean over directions.", "The distance to the next band is the least at one k-point, among the states within 0.1 eV of the edge.", "Spin–orbit coupling on its heavy atoms can change the masses markedly.", "Coordinates of k are in the reciprocal axes of the conventional cell.", "The remaining notes are on the crystal's structure and ground state.", "The gap in r²SCAN is typically 20 to 30% too narrow, by our tests."], "structure": {"cell": {"a": 12.801, "b": 6.18, "c": 6.507, "beta": 89.72}, "sites": [["Sr", "4i", 0.2193, 0, 0.2711], ["Al", "4i", 0.088, 0, 0.7238], ["H", "4i", 0.0353, 0, 0.3219], ["H", "4i", 0.1106, 0, 0.9647], ["H", "8j", 0.1465, 0.2048, 0.6074], ["I", "4i", 0.3648, 0, 0.8418]], "relaxed_in": "r²SCAN", "starting_structure": "a calculated one from the Alexandria database"}, "values": {"electron_mass_mₑ": 0.66, "electron_masses_by_direction_mₑ": {"at 15° from the normal to the ab plane": 0.51, "along b": 0.52, "at 15° from a": 1.6}, "electron_density_of_states_mass_mₑ": 0.72, "effective_density_of_conduction_states_at_300_K_per_cm3": 1.5e+19, "conduction_bottom_at": "Γ", "distance_to_the_next_conduction_band_eV": 0.44, "hole_mass_mₑ": 1.6, "hole_masses_by_direction_mₑ": {"at 5° from [101]": 0.62, "along b": 5.9, "at 31° from [10−1]": 7.5}, "hole_density_of_states_mass_mₑ": 3.5, "effective_density_of_valence_states_at_300_K_per_cm3": 1.7e+20, "valence_top_at": "zone-boundary point k = (0, 0, 0.5)", "distance_to_the_next_valence_band_eV": 0.41}, "ground_state": {"method": "r²SCAN", "program": "dft", "energy_above_hull_meV_per_atom": 34, "magnetic_order": "none"}, "run_times": {"this_property": ["r²SCAN single point with band energies, 5 runs (14 atoms, 36 k-points): from 7 s (bands at 58 k-points) to 15 s (bands at 293 k-points) on 16 vCPUs (Intel Xeon), summing to 57 s.", "r²SCAN single point with band energies (14 atoms, 36 k-points, bands at 18 k-points): 11 s on 4 vCPUs (Intel Xeon).", "BoltzTraP2, band interpolation and Boltzmann transport (14 atoms, 4 bands, 590 irreducible k-points): 24 s on 4 vCPUs (AMD EPYC).", "Together these used 18 vCPU-minutes."]}}